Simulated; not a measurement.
{"formula": "BaSrAl4O8", "space_group": "Imm2", "property": "electronic permittivity and Born charges", "method": {"name": "HSE06 perturbation theory, with the ions held, on the structure from r²SCAN", "program": "dft", "known_error": "In our tests of HSE06 on 19 crystals without moments, the electronic permittivity was typically 2% from the measured one, and at worst 35% too low."}, "notes": ["The indices and the reflectance, at normal incidence, hold well below the gap and above the vibrations, and the polarisability is by Clausius and Mossotti's relation. A single permittivity is a mean over directions, and the single index and the reflectance follow from the mean electronic permittivity. The principal indices are listed lowest first, and the birefringence is their spread.", "Tensors have x along a and y in the plane of a and b, and a Born tensor is that of the atom at its site's listed position, with a row for each direction of the field. An element's sites are numbered in the structure's order.", "The structure's stability wasn't tested in HSE06.", "The remaining notes are on the crystal's structure and ground state.", "The gap in r²SCAN is typically 20 to 30% too narrow, by our tests."], "structure": {"cell": {"a": 8.35, "b": 9.113, "c": 5.086}, "sites": [["Ba", "2a", 0, 0, 0], ["Sr", "2b", 0, 0.5, 0.45], ["Al", "8e", 0.203, 0.3329, 0.9679], ["O", "4c", 0.2134, 0, 0.5761], ["O", "4d", 0, 0.3289, 0.052], ["O", "8e", 0.217, 0.3227, 0.623]], "relaxed_in": "r²SCAN", "starting_structure": "a calculated one, made by putting other elements into a structure from the Materials Project or the Crystallography Open Database and relaxing it with the learned potential PET-OMat"}, "values": {"electronic_permittivity": 2.79, "refractive_index": 1.67, "principal_refractive_indices": [1.664, 1.668, 1.681], "birefringence": 0.016, "reflectance_below_the_gap": 0.063, "electronic_polarisability_Å3_per_formula_unit": 17.3, "electronic_permittivity_tensor": [[2.78, 0, 0], [0, 2.82, 0], [0, 0, 2.77]], "born_charges_e": [{"site": "Ba", "mean": 2.66, "tensor": [[2.98, 0, 0], [0, 2.67, 0], [0, 0, 2.34]]}, {"site": "Sr", "mean": 2.45, "tensor": [[2.46, 0, 0], [0, 2.39, 0], [0, 0, 2.49]]}, {"site": "Al", "mean": 2.51, "tensor": [[2.38, -0.03, -0.15], [-0.04, 2.6, -0.02], [-0.03, -0.03, 2.56]]}, {"site": "O1", "mean": -1.88, "tensor": [[-1.69, 0, 0.2], [0, -2.18, 0], [0.19, 0, -1.77]]}, {"site": "O2", "mean": -1.93, "tensor": [[-2.44, 0, 0], [0, -1.78, -0.15], [0, -0.12, -1.56]]}, {"site": "O3", "mean": -1.88, "tensor": [[-1.67, 0.22, 0.2], [0.21, -1.88, -0.16], [0.14, -0.15, -2.1]]}]}, "ground_state": {"method": "r²SCAN", "program": "dft", "energy_above_hull_meV_per_atom": 0, "magnetic_order": "none"}, "run_times": {"this_property": ["HSE06 single point (14 atoms, 3×3×3 k-mesh): 11 s on 16 vCPUs (AMD EPYC).", "HSE06 DFPT permittivity and Born charges with their ground state (14 atoms, 3×3×3 k-mesh, further k-points of its own for the field's response): 46 s on 16 vCPUs (AMD EPYC).", "Together these used 15 vCPU-minutes."]}}